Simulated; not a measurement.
{"formula": "Tl3NpPu2Te6", "space_group": "C2/m", "property": "altermagnetism and spin splitting", "method": {"name": "r²SCAN+rVV10", "program": "dft", "known_error": "Its classing of a given order agreed with a second analysis for all 137 antiferromagnets in our tests, so it is as sure as the calculated order and structure."}, "notes": ["These values belong to the calculated collinear order, which may well not be the real one, and another order would have others.", "The values leave out spin–orbit coupling.", "The remaining notes are on the crystal's structure and ground state.", "A partly filled 5f shell has several states in r²SCAN, and a calculation can end in one that is up to 0.1 eV per atom above the lowest, with another gap and another ranking of the magnetic orders.", "The moments on neptunium and plutonium are the spins alone, without the orbital moment, which opposes the spin and is usually as large or larger. The real moments on neptunium and plutonium, and their order, may be quite different, or they may vanish. With five 5f electrons plutonium's real moment is about 1 μB at most, and with six it is zero, so a larger spin here doesn't mean a larger real moment.", "With moments on an open 5f shell, the gap in r²SCAN+rVV10 was typically one to two thirds of HSE06's in our tests, both without spin–orbit coupling, which may narrow them.", "r²SCAN+rVV10 can choose the wrong magnetic order, or give one to a crystal that really has none."], "caution": "The crystal's structure or ground state is in some doubt; see the notes after the results.", "values": {"is_altermagnet": false, "largest_spin_moment_within_a_sphere_μB": 4.99}, "structure": {"cell": {"a": 7.824, "b": 13.611, "c": 8.447, "beta": 108.11}, "sites": [["Tl", "2a", 0, 0, 0], ["Tl", "4g", 0, 0.3331, 0], ["Np", "2d", 0, 0.5, 0.5], ["Pu", "4h", 0, 0.1666, 0.5], ["Te", "4i", 0.2387, 0, 0.7195], ["Te", "8j", 0.2402, 0.3333, 0.7194]], "relaxed_in": "r²SCAN+rVV10", "starting_structure": "a calculated one from the Alexandria database"}, "ground_state": {"method": "r²SCAN+rVV10", "program": "dft", "energy_above_hull_meV_per_atom": 0, "magnetic_order": "antiferromagnetic"}, "notes_on_the_results": {"notes": ["In the calculated order, spins are opposed in half of the Np–Pu pairs at 4.52 Å and in 2/3 of the Pu–Pu pairs at 4.53 Å. The real crystal's pattern can be another.", "It isn't an altermagnet, since a translation takes one spin's atoms to the other's, which makes the two spins' bands the same at every k-point. None of the orders that were searched is one.", "The remaining notes are on the crystal's structure and ground state.", "In its magnetic order, a distortion strains the crystal by up to 0.2% and shifts atoms by up to 0.01 Å, which is averaged out in the structure that is given.", "The ground state's band edges weren't searched for again with spin–orbit coupling, so its gap with that may be too wide."]}}